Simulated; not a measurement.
{"formula": "KNaRuBr6", "space_group": "P312", "property": "relaxed structure and formation energy", "method": {"name": "r²SCAN+rVV10", "program": "dft"}, "notes": ["A learned potential took the relaxation's first steps, and DFT finished it. No distortion of lower symmetry was looked for, except any that an order of spins or orbitals brings, so the crystal may be unstable against one.", "The hull is built from a list of measured and predicted phases of these elements, in the same method. Most of those were relaxed by a learned potential and then loosely by DFT, which in a few left the potential's cell as it was.", "In our tests the cohesive energies of 22 transition metals missed by 0.4 eV per atom on average, and a compound carries its elements' errors in proportion.", "The formation energy is relative to bcc K, bcc Na, hcp Ru and solid Br₂.", "Our list of phases has no other structure of this formula, so none was compared.", "Its gap is called direct or indirect in the zone of the magnetic cell, which is twice as large as the crystal's primitive cell and folds its bands.", "Without a U, the gap in r²SCAN+rVV10 of a compound with moments on an open d shell can be several times too narrow.", "The calculation leaves out spin–orbit coupling, which is strong on Ru, and can change or remove the moments, and with them the order and any gap.", "r²SCAN+rVV10 can choose the wrong magnetic order, or give one to a crystal that really has none."], "caution": "Some of these results are doubtful; see the notes after them.", "values": {"formation_energy_eV_per_atom": -0.993, "energy_above_hull_meV_per_atom": 65, "cohesive_energy_eV_per_atom": 2.95, "band_gap_eV": 0.38, "gap_is_direct": true, "least_direct_gap_eV": 0.38, "density_g_per_cm3": 3.68, "volume_Å3_per_atom": 32.18, "magnetic_order": "antiferromagnetic", "kind_of_order_is_decided_in_this_method": true, "net_moment_μB_per_formula_unit": 0.0, "dimensions_of_bonding": 3, "is_polar": false, "nearest_neighbours_Å": {"Ru–Br": 2.49, "Na–Br": 2.89, "K–Br": 3.21}, "neighbours": {"K": "6 Br at 3.21 Å [KBr₆ octahedron, angles 84 to 97°]", "Na": "6 Br at 2.89 Å [NaBr₆ octahedron, angles 74 to 97°]", "Ru": "6 Br at 2.49 Å [RuBr₆ octahedron]", "Br": "1 Ru at 2.49 Å, 1 Na at 2.89 Å and 1 K at 3.21 Å"}, "lowest_mixture_of_other_formulas": [{"formula": "K2RuBr6", "space_group": "I4/mmm", "share_of_atoms": 0.5, "formation_energy_eV_per_atom": -1.124, "structure_is_by_analogy": true}, {"formula": "RuBr4", "space_group": "Pbca", "share_of_atoms": 0.278, "formation_energy_eV_per_atom": -0.344, "structure_is_by_analogy": true}, {"formula": "NaBr", "space_group": "Fm-3m", "share_of_atoms": 0.222, "formation_energy_eV_per_atom": -1.8, "structure_is_from": "the Materials Project"}], "energy_above_that_mixture_meV_per_atom": 65}, "structure": {"cell": {"a": 7.11, "c": 6.616}, "sites": [["K", "1a", 0, 0, 0], ["Na", "1d", "1/3", "2/3", 0.5], ["Ru", "1f", "2/3", "1/3", 0.5], ["Br", "6l", 0.3885, 0.0425, 0.7201]], "relaxed_in": "r²SCAN+rVV10", "before_relaxation": {"source": "a calculated one from the Alexandria database", "space_group": "P312", "cell": {"a": 7.271, "c": 6.915}, "sites": [["K", "1a", 0, 0, 0], ["Na", "1d", "1/3", "2/3", 0.5], ["Ru", "1f", "2/3", "1/3", 0.5], ["Br", "6l", 0.3919, 0.0465, 0.7116]]}}, "notes_on_the_results": {"notes": ["Through its 6 Br, Na shares edges with 3 Ru. Through its 6 Br, Ru shares edges with 3 Na. That count leaves out K.", "In its magnetic order, a distortion strains the crystal by up to 0.5% and shifts atoms by up to 0.04 Å, which is averaged out in the structure that is given."], "on_the_method": {"known_error": "On compounds with a large volume per atom in our tests, it missed measured formation enthalpies by 0.06 eV per atom and volumes by 1.7% on average. Its competing phases and elements may have used any of our builds. Put on one zero, their energies agreed within 0.13 meV per atom in nine of ten, but about one magnetic run in fifty ended in another state."}}, "run_times": {"relaxation_and_ground_state": ["The learned potential PET-MAD, first guess at the structure, which DFT may not use (9 atoms): 18 s on 4 vCPUs (Intel Xeon).", "r²SCAN+rVV10 single point, 4 runs (9 atoms, spin-polarised): from 38 s (80 k-points, light settings) to 69 s (150 k-points, light settings) on 4 vCPUs (Intel Xeon), summing to 3.6 min.", "r²SCAN+rVV10 single point, 4 runs (spin-polarised): from 15 s (9 atoms, 180 k-points, light settings) to 37 s (9 atoms, 392 k-points) on 16 vCPUs (Intel Xeon), summing to 1.9 min.", "r²SCAN+rVV10 relaxation (9 atoms, 150 k-points, spin-polarised, 7 steps): 2.8 min on 16 vCPUs (Intel Xeon).", "r²SCAN+rVV10 single point (9 atoms, 5×5×5 k-mesh, light settings): 19 s on 4 vCPUs (Intel Xeon).", "r²SCAN+rVV10 single point, 8 runs (spin-polarised): from 17 s (9 atoms, 80 k-points, light settings) to 39 s (18 atoms, 90 k-points, light settings) on 16 vCPUs (Intel Xeon), summing to 3.5 min.", "r²SCAN+rVV10 relaxation, 2 runs (spin-polarised): 14 s (18 atoms, 32 k-points, 5 steps) and 2.0 min (9 atoms, 64 k-points, 16 steps) on 16 vCPUs.", "r²SCAN+rVV10 single point with band energies, 3 runs (18 atoms, 75 k-points, spin-polarised): from 43 s (bands at 27 k-points) to 83 s (bands at 109 k-points) on 16 vCPUs (Intel Xeon), summing to 2.8 min.", "Together these used 3.8 vCPU-hours."]}}